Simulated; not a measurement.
{"formula": "CaFe6Ge6", "space_group": "Immm", "property": "orbital make-up of the electronic states", "method": {"name": "r²SCAN, with Löwdin's projections of the states", "program": "our DFT code", "known_error": "In our tests on 61 crystals, our DFT code and VASP agreed within 0.05 eV on a centre and 1 point on a share nine times in ten, but another choice of orbitals often changes a share by 10 to 60% of itself, and typically moves a centre by 0.1 eV, or by 0.3 for an early metal's d and 0.7 for a metal's p."}, "notes": ["Our DFT code projects the states on free atoms' orbitals, made orthogonal by Löwdin's method, and our own script averages over energy, so counts and shares are approximate.", "A shell's centre is the mean energy of the middle 80% of its filled states, over all its element's atoms, and its marks are the means around their 10% and 90% points. Its count includes its share of the bonds, so a formally empty shell has one too.", "Energies are from the Fermi level, and states are counted down to −12 eV, or −17 for Ge 4s and Ge 4p. A shell may have gaps between its marks, so its centre is a mean and needn't be a level. Weight in a distant band can pull a mark far out, and the centre too.", "Densities of states are of both spins, and are converged to about 5%, except beside narrow peaks and in dips. Those at the Fermi level are averaged over about 0.1 eV, so beside a steep edge they take in its tail.", "The rest of the states lies in shells that aren't named, such as most elements' outer s, or in no orbital, as between the atoms. Most metals' empty p shells aren't projected on, so their neighbours' counts and shares take in part of that weight.", "The empty d shell of Ca is projected on for the shares, and not for the counts.", "The d shell of Ca is wide enough to take in part of the neighbours' states, so its weight at the Fermi level can be too high.", "The remaining notes are on the crystal's structure and ground state.", "r²SCAN puts the magnetic metals Cr, Fe and Co too low in energy beside many of their compounds, so one that has been made can seem unstable, most of all where that element is among its competing phases.", "r²SCAN can give a metal moments that are too large, or that the real one lacks, and can choose the wrong order."], "structure": {"cell": {"a": 5.121, "b": 8.17, "c": 8.846}, "sites": [["Ca", "2a", 0, 0, 0], ["Fe", "4h", 0, 0.2473, 0.5], ["Fe", "8k", 0.25, 0.25, 0.25], ["Ge", "4g", 0, 0.3468, 0], ["Ge", "4i", 0, 0, 0.3345], ["Ge", "4j", 0.5, 0, 0.1663]], "relaxed_in": "r²SCAN", "starting_structure": "a calculated one from the Alexandria database"}, "values": {"filled_shells": {"Fe 3d": {"electrons_per_atom": 6.8, "centre_eV": -2.82, "lower_mark_eV": -4.9, "upper_mark_eV": -0.9}, "Ge 4s": {"electrons_per_atom": 1.5, "centre_eV": -9.18, "lower_mark_eV": -11.9, "upper_mark_eV": -4.2}, "Ge 4p": {"electrons_per_atom": 3.1, "centre_eV": -3.88, "lower_mark_eV": -8.0, "upper_mark_eV": -1.1}}, "states_at_the_fermi_level_per_eV_per_atom": 0.23, "mean_states_per_eV_per_atom_in_ranges_from_the_fermi_level": {"−1.5 to 0 eV": 0.6, "−0.3 to 0 eV": 0.37, "0 to 0.3 eV": 0.26, "0 to 1.5 eV": 0.7}, "shares_at_the_fermi_level_percent": {"Fe 3d": 67, "Ge 4p": 19, "Ca 3d": 5, "Ge 4s": 4, "the rest": 5}, "states_at_the_fermi_level_per_eV_per_atom_of_its_element": {"Ca 3d": 0.15, "Fe 3d": 0.34, "Ge 4s": 0.018, "Ge 4p": 0.097}}, "ground_state": {"method": "r²SCAN", "program": "our DFT code", "energy_above_hull_meV_per_atom": 25, "magnetic_order": "antiferromagnetic"}, "notes_on_the_results": {"notes": ["Within 1.5 eV of the Fermi level the density of states, per eV and atom and averaged over about 0.1 eV, is highest (1.36) at +1.25 eV. Within 1.5 eV of the Fermi level it is lowest (0.23) at +0.05 eV."]}, "run_times": {"this_property": ["Our DFT code, r²SCAN single point with density of states, 2 runs (26 atoms, 140 k-points, 832-point k-mesh for the density of states, spin-polarised): 90 s to 1.8 min each on 16 vCPUs (AMD EPYC).", "Of these, the runs added for the analysis of the shells (methods run: r²SCAN) used 29 vCPU-minutes.", "Of these, the runs added for the analysis of the Fermi level (methods run: r²SCAN) used 24 vCPU-minutes.", "A calculation may also rest on runs that weren't added for it."]}}